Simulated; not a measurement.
{"material": "amorphous SiO₂/largely crystalline HfO₂ with an oxide layer of 75% Ti and 25% Li", "family": "dipole layers between amorphous silica and largely crystalline hafnia", "design": {"dopant": "Li", "codopant": "Ti", "share": 75}, "added_cations_1e14_per_cm2": {"Li": 1.81, "Ti": 5.44}, "method": "Learned potentials made this structure. NEP89 quenched the two films, and PET-MAD relaxed them, and then, with every mass set to 25 u, melted the middle of the stack at 5000 K, held it at 3200 K for 4.5 ps, cooled it to 1400 K in 9 ps and then to 100 K, and relaxed it. r²SCAN at 500 eV (PAW, Γ point, dipole correction) then relaxed it for up to 12 steps, towards 0.12 eV/Å. Atoms tagged 0 stayed where the potentials put them, and those tagged 2 moved as one body. The undoped stacks' and crystalline oxides' values were calculated beforehand in the DFT code, with the same PAW files. A threshold shift is the vacuum step of a blank, which is the same stack with a layer of HfO₂, less this stack's.", "check_against_measurements": "This method missed its check: for six elements, differences between mean shifts were 0.32 V off, where 0.25 was allowed and predicting no change gives 0.44. That supports a large change's direction, and not its size. The other quantities are unchecked. No measured shift was compared for Li. Measured with Ti alone, in other stacks: about +0.25 V for 1 nm of its oxide (Maeng et al., Applied Physics Letters 96, 082905, 2010).", "limits": "There is no silicon channel, gate metal or fixed charge, and the layer was put at the interface by hand. The potentials have no explicit long-range electrostatics. PET-MAD's energies favour large dipoles more than r²SCAN's do, so it probably exaggerates differences between layers. The slab's free faces can set its gap. The melt's height is fixed by an assumed volume for each oxide, which the added thickness mostly repeats.", "note": "This is one small glass. Its step scatters from glass to glass by 0.6 to 1.2 V, depending on the layer, so only the mean of many is a prediction. A state's shares are as the DFT code divides it among the atoms, and another division would give other shares.", "zero_of_the_shifts": "The blank only adds HfO₂ to HfO₂, which should shift nothing, yet its vacuum step lies 0.26 ± 0.05 V from that of the stack with no layer, for an unknown cause. So the zero of these shifts is unsure by about that much, and those from the blank were mostly more negative than the measured ones.", "threshold_shift_of_all_cells_V": {"mean": -0.454, "standard_error": 0.077, "cells": 128, "mean_from_the_stack_with_no_layer": -0.189}, "r2SCAN": {"vacuum_step_hafnia_less_silica_eV": -1.574, "slab_gap_eV": 3.135, "highest_filled_state_shares": {"O": 0.93, "Si": 0.04, "Hf": 0.0, "Ti": 0.01, "Li": 0.02}, "lowest_empty_state_shares": {"O": 0.22, "Si": 0.01, "Hf": 0.03, "Ti": 0.75, "Li": 0.0}, "threshold_shift_V": -0.37, "largest_force_left_eV_per_angstrom": 0.079, "dopants": {"Li": {"effective_coordination_number": 2.9, "oxygen_bond_angstrom": 1.928, "share_of_its_oxygens_on_Si": 0.86, "share_of_its_oxygens_on_Hf": 0.29}, "Ti": {"effective_coordination_number": 4.52, "oxygen_bond_angstrom": 1.883, "share_of_its_oxygens_on_Si": 0.46, "share_of_its_oxygens_on_Hf": 0.5}}, "Si_O_Si_bridges": 39, "oxygens_on_one_Si": 18, "O_O_bonds": 0}, "structure_from_the_learned_potentials": {"cell_angstrom": [10.5, 10.5, 29.0], "elements": "O O O O O Si Si O Si Si Si Si O O O O O O Si O O O Si O Si Si O Si Si O O O O O O Si O O O O Si O O O O Si Si Si O O O Si Si Si O O O O O O O Si O O O Si O O Si Si O O Hf Hf O Hf Hf O Hf O O O O O Hf O O O O Hf O O Hf Hf Hf Hf Hf O Hf O O Hf Hf O O O O O O O O Hf O O Hf O Hf O O O O O Hf O O Hf O O O O O Hf O O O O Hf O Hf O O O Hf O Ti O Ti Ti Ti O O Ti Li O Ti O O O O Li O O O O O", "tags": "111000101010110100111100010011000101110011101011010100111101110001110000212121122211121111122121111122212111222222222221211111122122211121121222111111111111111111111", "positions_angstrom": [[8.5, 7.945, 12.712], [10.336, 8.287, 8.543], [10.035, 7.977, 15.173], [3.056, 2.138, 5.568], [9.836, 2.84, 7.86], [6.588, 8.017, 8.817], [4.119, 3.139, 16.311], [6.633, 6.939, 7.613], [2.867, 8.234, 9.675], [5.746, 5.693, 7.125], [5.553, 1.709, 11.46], [9.728, 3.36, 6.306], [9.561, 9.892, 10.621], [2.293, 1.618, 13.763], [7.892, 8.933, 8.662], [8.513, 1.242, 15.12], [4.562, 0.267, 6.735], [6.863, 2.815, 7.8], [8.085, 7.026, 11.382], [1.299, 10.377, 11.892], [4.376, 2.43, 12.3], [6.848, 7.433, 10.347], [1.737, 2.535, 6.401], [1.404, 1.349, 7.477], [3.181, 6.99, 6.98], [0.208, 7.048, 9.557], [0.522, 5.616, 8.81], [4.098, 9.515, 7.602], [8.664, 7.68, 14.328], [0.203, 10.4, 14.309], [2.936, 9.624, 8.753], [5.341, 8.984, 8.491], [10.031, 4.957, 6.431], [9.748, 1.651, 12.228], [1.696, 6.51, 6.579], [0.011, 0.576, 11.236], [3.818, 8.482, 10.926], [3.099, 6.51, 13.046], [3.284, 7.019, 8.615], [5.412, 4.876, 8.486], [4.608, 9.344, 12.044], [0.476, 1.612, 10.016], [5.639, 2.6, 10.085], [1.871, 3.975, 7.17], [5.236, 0.128, 11.238], [6.883, 3.196, 6.206], [1.983, 5.356, 13.346], [3.541, 2.614, 13.657], [3.531, 8.483, 6.479], [4.589, 2.41, 14.925], [0.426, 2.668, 5.445], [7.406, 5.165, 13.535], [5.512, 3.273, 8.6], [0.095, 1.511, 8.433], [9.426, 6.857, 10.5], [1.265, 5.788, 14.836], [1.489, 7.674, 10.316], [0.961, 4.953, 12.246], [6.562, 4.777, 6.076], [3.743, 9.863, 13.313], [8.175, 6.165, 14.574], [9.325, 9.456, 9.051], [9.449, 0.382, 8.335], [4.343, 6.039, 6.4], [8.344, 2.953, 5.598], [6.941, 9.036, 16.582], [6.923, 1.664, 12.357], [7.74, 5.568, 11.994], [0.892, 5.282, 7.271], [4.426, 1.811, 6.358], [4.299, 2.592, 7.782], [5.72, 2.302, 5.51], [7.262, 1.737, 23.124], [1.326, 7.372, 16.288], [2.01, 0.593, 23.544], [0.139, 8.202, 19.355], [3.762, 1.743, 23.124], [2.042, 7.108, 19.539], [9.769, 10.061, 15.955], [2.006, 5.847, 23.552], [0.259, 2.996, 21.545], [9.01, 8.286, 23.493], [6.89, 7.785, 17.571], [4.716, 6.838, 19.24], [7.723, 0.661, 19.115], [5.514, 0.593, 23.547], [9.049, 9.737, 19.882], [3.698, 0.064, 18.719], [7.228, 2.015, 17.459], [9.141, 2.569, 16.725], [1.743, 9.567, 19.818], [0.257, 5.522, 21.737], [3.757, 6.997, 23.122], [3.638, 8.62, 19.386], [9.01, 9.654, 22.015], [6.261, 3.797, 18.006], [6.747, 7.411, 19.531], [4.662, 2.212, 17.53], [0.383, 2.981, 19.479], [4.991, 4.477, 16.614], [9.007, 5.845, 23.555], [0.259, 1.74, 23.125], [5.511, 9.658, 22.019], [10.36, 3.374, 15.262], [5.509, 5.849, 23.551], [2.257, 5.682, 17.14], [3.077, 8.306, 17.346], [0.586, 9.189, 17.44], [7.262, 0.272, 21.727], [5.509, 3.035, 23.499], [9.01, 3.031, 23.507], [2.009, 9.66, 22.015], [2.006, 8.288, 23.488], [0.258, 8.248, 21.535], [7.26, 6.994, 23.124], [0.258, 0.275, 21.729], [9.009, 4.404, 22.032], [7.269, 2.994, 21.546], [5.506, 8.289, 23.494], [5.976, 1.494, 19.724], [3.76, 8.249, 21.536], [2.782, 0.26, 16.306], [4.094, 1.93, 19.523], [8.828, 7.151, 19.614], [6.986, 5.426, 18.993], [9.015, 5.497, 18.392], [8.07, 4.332, 17.006], [7.264, 8.244, 21.537], [3.758, 5.521, 21.739], [8.024, 10.054, 17.329], [3.763, 0.275, 21.731], [5.509, 4.409, 22.029], [2.011, 3.034, 23.499], [5.642, 9.18, 19.889], [9.224, 1.922, 18.977], [1.946, 1.79, 18.981], [0.258, 6.996, 23.121], [4.668, 4.011, 19.387], [3.162, 5.544, 18.909], [9.008, 0.588, 23.545], [0.08, 3.982, 17.686], [7.261, 5.521, 21.738], [2.006, 4.407, 22.028], [3.761, 2.997, 21.542], [1.88, 10.358, 13.642], [4.642, 7.557, 15.259], [1.162, 4.253, 16.061], [8.355, 1.98, 13.413], [4.773, 6.853, 13.643], [7.983, 3.682, 13.79], [5.562, 9.825, 16.306], [1.907, 0.22, 17.85], [0.264, 3.489, 11.562], [5.818, 5.345, 13.714], [3.774, 9.115, 15.845], [2.164, 8.674, 14.937], [2.522, 3.136, 16.397], [1.932, 4.31, 19.928], [5.589, 8.206, 12.698], [5.86, 1.165, 16.351], [0.12, 1.084, 16.965], [2.936, 4.098, 13.861], [9.369, 4.38, 19.946], [7.748, 8.804, 15.151], [10.423, 6.816, 17.722]]}, "structure_after_r2SCAN": {"cell_angstrom": [10.5, 10.5, 29.0], "elements": "O O O O O Si Si O Si Si Si Si O O O O O O Si O O O Si O Si Si O Si Si O O O O O O Si O O O O Si O O O O Si Si Si O O O Si Si Si O O O O O O O Si O O O Si O O Si Si O O Hf Hf O Hf Hf O Hf O O O O O Hf O O O O Hf O O Hf Hf Hf Hf Hf O Hf O O Hf Hf O O O O O O O O Hf O O Hf O Hf O O O O O Hf O O Hf O O O O O Hf O O O O Hf O Hf O O O Hf O Ti O Ti Ti Ti O O Ti Li O Ti O O O O Li O O O O O", "tags": "111000101010110100111100010011000101110011101011010100111101110001110000212121122211121111122121111122212111222222222221211111122122211121121222111111111111111111111", "positions_angstrom": [[8.285, 7.922, 12.552], [10.324, 8.281, 8.533], [9.664, 7.997, 14.945], [3.056, 2.138, 5.568], [9.836, 2.84, 7.86], [6.588, 8.017, 8.817], [3.552, 3.204, 16.132], [6.633, 6.939, 7.613], [2.82, 8.233, 9.666], [5.746, 5.693, 7.125], [5.496, 1.732, 11.441], [9.728, 3.36, 6.306], [9.505, 9.895, 10.608], [2.113, 1.661, 13.453], [7.892, 8.933, 8.662], [8.101, 1.167, 14.926], [4.562, 0.267, 6.735], [6.863, 2.815, 7.8], [7.98, 6.935, 11.278], [1.202, 10.314, 11.856], [4.34, 2.539, 12.224], [6.74, 7.379, 10.304], [1.737, 2.535, 6.401], [1.404, 1.349, 7.477], [3.181, 6.99, 6.98], [0.165, 7.03, 9.549], [0.522, 5.616, 8.81], [4.098, 9.515, 7.602], [8.294, 7.675, 14.151], [-0.123, 10.506, 14.137], [2.936, 9.624, 8.753], [5.341, 8.984, 8.491], [10.031, 4.957, 6.431], [9.682, 1.716, 12.11], [1.696, 6.51, 6.579], [-0.051, 0.581, 11.212], [3.7, 8.527, 10.957], [2.754, 6.541, 12.798], [3.284, 7.019, 8.615], [5.412, 4.876, 8.486], [4.452, 9.374, 12.108], [0.491, 1.609, 10.005], [5.622, 2.58, 10.058], [1.871, 3.975, 7.17], [5.075, 0.165, 11.337], [6.883, 3.196, 6.206], [1.66, 5.357, 13.057], [3.322, 2.691, 13.448], [3.531, 8.483, 6.479], [4.238, 2.528, 14.817], [0.426, 2.668, 5.445], [7.082, 5.128, 13.396], [5.512, 3.273, 8.6], [0.095, 1.511, 8.433], [9.334, 6.818, 10.423], [0.81, 5.727, 14.492], [1.443, 7.661, 10.3], [0.719, 4.913, 11.901], [6.562, 4.777, 6.076], [3.587, 9.83, 13.422], [7.753, 6.191, 14.451], [9.321, 9.455, 9.042], [9.449, 0.382, 8.335], [4.343, 6.039, 6.4], [8.344, 2.953, 5.598], [6.519, 9.063, 16.299], [6.918, 1.658, 12.224], [7.611, 5.489, 11.899], [0.892, 5.282, 7.271], [4.426, 1.811, 6.358], [4.299, 2.592, 7.782], [5.72, 2.302, 5.51], [6.737, 1.696, 22.766], [0.933, 7.328, 16.014], [1.484, 0.553, 23.186], [-0.342, 8.152, 19.015], [3.236, 1.703, 22.766], [1.572, 7.053, 19.138], [9.346, 10.035, 15.703], [1.481, 5.806, 23.194], [-0.266, 2.956, 21.187], [8.484, 8.246, 23.135], [6.437, 7.774, 17.233], [4.244, 6.813, 18.906], [7.179, 0.632, 18.858], [4.989, 0.552, 23.189], [8.529, 9.705, 19.552], [3.192, 0.036, 18.348], [6.661, 1.969, 17.208], [8.584, 2.503, 16.493], [1.261, 9.518, 19.496], [-0.268, 5.482, 21.379], [3.232, 6.956, 22.763], [3.146, 8.588, 19.019], [8.485, 9.614, 21.657], [5.749, 3.79, 17.786], [6.269, 7.399, 19.193], [4.095, 2.266, 17.332], [-0.111, 2.949, 19.121], [4.293, 4.588, 16.586], [8.482, 5.804, 23.196], [-0.266, 1.699, 22.766], [4.986, 9.617, 21.661], [9.847, 3.217, 14.903], [4.984, 5.808, 23.193], [1.747, 5.602, 16.808], [2.638, 8.278, 17.001], [0.161, 9.16, 17.137], [6.737, 0.231, 21.368], [4.984, 2.995, 23.141], [8.485, 2.991, 23.149], [1.483, 9.62, 21.657], [1.481, 8.248, 23.129], [-0.267, 8.208, 21.176], [6.735, 6.953, 22.766], [-0.267, 0.234, 21.371], [8.484, 4.363, 21.674], [6.744, 2.954, 21.187], [4.98, 8.249, 23.135], [5.409, 1.406, 19.465], [3.235, 8.208, 21.177], [2.278, 0.193, 15.873], [3.553, 1.89, 19.282], [8.35, 7.123, 19.279], [6.509, 5.435, 18.66], [8.519, 5.482, 18.04], [7.534, 4.264, 16.716], [6.739, 8.203, 21.179], [3.233, 5.481, 21.38], [7.582, 10.056, 17.075], [3.238, 0.234, 21.373], [4.984, 4.369, 21.671], [1.486, 2.994, 23.141], [5.143, 9.163, 19.528], [8.692, 1.901, 18.672], [1.451, 1.739, 18.691], [-0.268, 6.955, 22.763], [4.297, 4.008, 19.269], [2.737, 5.494, 18.55], [8.483, 0.548, 23.187], [-0.45, 3.939, 17.321], [6.736, 5.48, 21.38], [1.481, 4.367, 21.67], [3.236, 2.956, 21.184], [1.606, 10.404, 13.65], [4.238, 7.424, 15.069], [0.61, 4.192, 15.699], [8.297, 2.062, 13.326], [4.439, 6.784, 13.423], [7.571, 3.655, 13.769], [5.136, 9.829, 16.003], [1.45, 0.196, 17.491], [0.183, 3.374, 11.204], [5.484, 5.284, 13.452], [3.422, 9.035, 15.45], [1.767, 8.576, 14.599], [1.961, 3.067, 16.074], [1.466, 4.26, 19.551], [5.407, 8.185, 12.705], [5.248, 1.193, 16.076], [-0.344, 1.065, 16.749], [2.663, 4.156, 13.611], [8.878, 4.359, 19.582], [7.379, 8.839, 14.899], [9.945, 6.785, 17.381]]}, "run_times": ["melt and quench of 2 cells with the learned potential PET-MAD, 64 runs (165 atoms): 2,270 to 5,485 s each on 4 vCPUs (AMD EPYC, Intel Xeon).", "r²SCAN relaxation, 128 runs (165 atoms): 124 to 843 s each on 16 vCPUs (AMD EPYC, Intel Xeon).", "HSE06 single point, 4 runs (165 atoms): 485 to 1,230 s each on 16 vCPUs (AMD EPYC, Intel Xeon)."]}